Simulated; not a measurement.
{"material": "amorphous Ge₄₀Si₂₈Se₃₂", "family": "selector and phase-change alloys", "design": {"base": "Se", "second": "Si", "second_percent": 28, "third": "Ge", "third_percent": 40, "fourth": null, "fourth_percent": 0}, "nominal_atomic_percent": {"Ge": 40.0, "Se": 32.0, "Si": 28.0}, "method": "A learned potential (a NEP) cooled 6 melts of about 100 atoms (starting temperature 1200 K) at 0.7 K/ps, under 0.3 GPa, and another, PET-MAD, annealed them. r²SCAN+rVV10 then relaxed each glass's atoms and volume at 0 K. The melts were cooled under a load, which was chosen to bring six trial glasses near their measured densities. So fast a quench leaves more disorder than a real glass has, and the composition may really crystallise or unmix. VASP then calculated the cells in r²SCAN+rVV10 at one k-point, without spin. A cell counts as relaxed if no force is over 0.15 eV/Å. A learned potential proposes how the ions follow a strain or a field, and directions in which it slides are pinned. That can leave one cell's modulus a fifth too high. The moduli are Voigt's averages, an upper bound. Neighbours are counted within 0.4 Å of the sum of their covalent radii but not across four-membered rings, and their means are over the atoms. The mean bond length averages each kind of bond's median. The formation energy is from the elements' crystals and molecules, whose runs had their own cutoff and k-meshes, with no correction. The electrons' responses are plain r²SCAN's. The spectrum is of independent electrons on a finer mesh, with the empty bands raised by HSE06's shift. Tauc's line is fitted where α is 100,000 to 400,000 per cm. The index is at 1550 nm, from that spectrum alone. The index leaves out the defects' absorption, below the Tauc gap or under 0.25 eV in r²SCAN. A nearly gapless cell's index can be a fifth from the others'.", "check_against_measurements": {"summary": "Against measurements on chalcogenide films and glasses, this method's mean error, and its root-mean-square error in a change, were: density 3% low and 4% (32 cases, and 1 with no value); Young's modulus 14% low and 20% (32 cases); index 7% high and 11% (18 cases); dielectric constant κ 4% high and 24% (8 cases, and 2 with no value); Tauc gap 22% low and 29% (27 cases). Over amorphous materials of all sorts, they were 1% high and 2% for 50 bond lengths, and 1% high and 13% for 53 coordination numbers. Between like materials the Tauc gap did no better than predicting no change. There were too few cases to judge dielectric constant κ. No formation energy or thermal conductivity was compared.", "properties": {"density": {"bar": "met", "least_change_taken_as_resolved": "10%"}, "Young's modulus": {"bar": "missed, with an error in a change of 20%, against a bar of 13% and 44% for predicting no change", "least_change_taken_as_resolved": "22%"}, "refractive index": {"bar": "missed, with an error in a change of 11%, against a bar of 3.5% and 22% for predicting no change", "least_change_taken_as_resolved": "13%"}, "mean bond length": {"bar": "missed, with an error in a change of 2.7% among films, against a bar of 2% and 22% for predicting no change", "least_change_taken_as_resolved": "4%"}, "mean coordination number": {"bar": "missed, with an error in a change of 13% (15% among films), against a bar of 10% and 69% for predicting no change", "least_change_taken_as_resolved": "17%"}}, "failed": {"Tauc gap, between like materials": "an error in a change of 29%, against a bar of 9% and 24% for predicting no change"}}, "remarks": ["Tauc's line is fitted to the cells' mean r²SCAN spectrum of independent electrons, raised by that much, where α is 100,000 to 400,000 cm⁻¹."], "caution": "Some of these results are doubtful; see the notes after them.", "density_g_per_cm3": {"mean": 4.256, "standard_error": 0.027, "cells": 6}, "youngs_modulus_gpa": {"mean": 58.332, "standard_error": 1.687, "cells": 6}, "refractive_index": {"mean": 3.684, "standard_error": 0.037, "cells": 4}, "static_dielectric_constant": {"mean": 15.22, "standard_error": 0.368, "cells": 4}, "tauc_gap_ev": {"mean": 0.927, "standard_error": 0.008, "cells": 4}, "mean_coordination": {"mean": 3.36, "standard_error": 0.007, "cells": 6}, "mean_bond_length_angstrom": {"mean": 2.411, "standard_error": 0.003, "cells": 6}, "formation_energy_ev_per_atom": {"mean": -0.037, "standard_error": 0.003, "cells": 6}, "reuss_lower_bound_on_youngs_modulus_gpa": 56.472, "neighbours": {"Ge": {"Ge": {"number": 1.95, "median_distance_angstrom": 2.49}, "Se": {"number": 0.812, "median_distance_angstrom": 2.455}, "Si": {"number": 1.1, "median_distance_angstrom": 2.417}}, "Se": {"Ge": {"number": 1.016, "median_distance_angstrom": 2.455}, "Si": {"number": 1.151, "median_distance_angstrom": 2.304}}, "Si": {"Ge": {"number": 1.571, "median_distance_angstrom": 2.417}, "Se": {"number": 1.315, "median_distance_angstrom": 2.304}, "Si": {"number": 1.119, "median_distance_angstrom": 2.362}}}, "spectrum": {"note": "Near and below the gap it includes the defect states that so fast a quench leaves.", "photon_energy_ev": [0.4, 0.9, 1.4, 1.9, 2.4, 2.9, 3.4, 3.9], "epsilon_2": [0.0, 1.447, 3.188, 5.988, 8.266, 10.68, 12.639, 13.961]}, "notes_on_the_results": {"remarks": ["Cell 1's response to a field is kept, but is doubtful. Its gap in r²SCAN is under 0.25 eV on the spectrum's finer mesh, and defect levels often inflate such a cell's ε∞, which here is 12.5.", "Where a cell's gap on that mesh is over 0.25 eV, ε∞ is 12.1, 11.5, 11.5.", "HSE06's highest filled and lowest empty levels at Γ, which may be a defect's, lie 0.68, 0.91, 0.99, 0.87 eV apart in the cells. It puts the six levels on each side of the gap 0.37 eV further apart, on average, than r²SCAN does.", "The cells' own indices are 3.689, 3.779, 3.601, 3.666, and those cells' mean density is 4.295 g/cm³."]}, "run_times": ["melt and quench on a learned NEP in LAMMPS, and an anneal on PET-MAD-S 1.6, 6 runs (100 atoms): 973 to 1,011 s each on 4 vCPUs (Intel Xeon).", "r²SCAN+rVV10 relaxation in VASP, 6 runs (100 atoms): 304 to 685 s each on 16 vCPUs (AMD EPYC, Intel Xeon).", "r²SCAN response to a field in VASP, 4 runs (100 atoms): 1,346 to 2,437 s each on 16 vCPUs (AMD EPYC, Intel Xeon).", "r²SCAN+rVV10 force constants in VASP, 4 runs (100 atoms): 460 to 1,010 s each on 16 vCPUs (AMD EPYC, Intel Xeon).", "r²SCAN+rVV10 elastic constants in VASP, 6 runs (100 atoms): 604 to 1,267 s each on 16 vCPUs (AMD EPYC).", "HSE06 levels in VASP, 4 runs (100 atoms): 100 to 171 s each on 16 vCPUs (AMD EPYC, Intel Xeon).", "r²SCAN optical spectrum in VASP, 4 runs (100 atoms): 321 to 481 s each on 16 vCPUs (AMD EPYC, Intel Xeon)."]}